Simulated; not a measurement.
{"material": "Ta(110) on CoO-ended PtCoO₂(01−11) (delafossite structure)", "family": "metal films on ceramics with which they would react", "design": {"metal": "Ta(110)", "substrate": "PtCoO2(01-11):CoO"}, "interface": "Ta(110) on CoO-ended PtCoO₂(01−11) (delafossite structure)", "metal_structure": "bcc", "model": "A clean film on a clean face, at 0 K. It is strained to a common cell with at least six of its atoms to a layer, and never to a smaller one or a multiple of that, even where the two lattices match, so it usually meets the face at many different sites. The work of adhesion is the work to part them, or twice the metal's surface energy if that is less. The contact angle follows from it by the Young–Dupré equation.", "method": "r²SCAN+rVV10 with PAW at 450 eV, in the DFT code. The learned potential PET-MAD searched for the face's reconstruction and the film's placing, and DFT relaxed the lowest that it found, with the ceramic's lower half held and the film's outer layers rigid. There is no dipole correction. Each material's crystal and surface energy, and an insulator's band edges, were calculated once beforehand, and aren't among this design's timed runs.", "check_against_measurements": {"summary": "This method failed its check. On 45 pairs that would react, changes in the work of adhesion were 1.3 J/m² from those of liquid drops, mostly read at second hand, where 0.45 was allowed and predicting none gives 0.94. Under half of the large changes had the right sign. The drops' works were divided by 0.78, for temperature. A real drop lies on the products of its reaction, while this film lies on the unreacted crystal. The angle was not scored, and the height and any barrier are unchecked.", "properties": {}}, "warnings": ["This face's ending names its highest atoms, or an ionic crystal's highest cation, which needn't make up its whole outer plane."], "caution": "Some of these results are doubtful; see the notes after them.", "work_of_adhesion_J_per_m2": 4.19, "work_to_part_J_per_m2": 4.19, "work_to_part_before_sides_relax_J_per_m2": 5.68, "work_to_part_by_PET_MAD_J_per_m2": 3.84, "given_back_as_sides_relax_J_per_m2": {"film": 0.47, "ceramic": 1.02}, "contact_angle_degrees": 62, "metal_surface_energy_J_per_m2": 2.86, "ceramic_surface_energy_mean_of_both_faces_J_per_m2": 2.37, "first_layer_above_highest_ceramic_atom_angstrom": 1.23, "first_layer_to_nearest_ceramic_atom": {"Ta–Co": {"least_angstrom": 2.27, "mean_angstrom": 2.92, "film_atoms": 13, "film_atoms_near_the_least": 5, "near_means_within_angstrom": 0.35}, "Ta–O": {"least_angstrom": 2.0, "mean_angstrom": 2.63, "film_atoms": 13, "film_atoms_near_the_least": 7, "near_means_within_angstrom": 0.35}, "Ta–Pt": {"least_angstrom": 2.59, "mean_angstrom": 3.22, "film_atoms": 13, "film_atoms_near_the_least": 5, "near_means_within_angstrom": 0.35}}, "in_the_top_angstrom_of_a_cell_of_the_bare_face": "2 Co, 3 O and 1 Pt", "area_angstrom2": 100.8, "film_principal_strains": [0.0396, -0.0286], "angle_as_laid_between_film_shortest_in_plane_bond_and_face_shortest_repeat_degrees": 29.0, "k_mesh": [5, 2, 1], "crystals": ["PtCoO₂ is indexed in R-3m, with a = 2.811 Å, c = 17.763 Å, as DFT relaxed it. It started from the Materials Project's entry mp-19210, which PET-MAD relaxed first."], "structure_relaxed_by_PET_MAD": {"cell_angstrom": [[0.439, 5.606, 0.0], [-17.765, 2.803, 0.0], [0.0, 0.0, 28.058]], "elements": ["Co", "Co", "O", "O", "Pt", "Pt", "O", "O", "Co", "Co", "O", "O", "Pt", "Pt", "O", "O", "Co", "Co", "O", "O", "Pt", "Pt", "O", "O", "Co", "Co", "O", "O", "Pt", "Pt", "O", "O", "Co", "Co", "O", "O", "Pt", "Pt", "O", "O", "Co", "Co", "O", "O", "Pt", "Pt", "O", "O", "Co", "Co", "O", "O", "Pt", "Pt", "O", "O", "Co", "Co", "O", "O", "Pt", "Pt", "O", "O", "Co", "Co", "O", "O", "Pt", "Pt", "O", "O", "Co", "Co", "O", "O", "Pt", "Pt", "O", "O", "Co", "Co", "O", "O", "Pt", "Pt", "O", "O", "Ta", "Ta", "Ta", "Ta", "Ta", "Ta", "Ta", "Ta", "Ta", "Ta", "Ta", "Ta", "Ta", "Ta", "Ta", "Ta", "Ta", "Ta", "Ta", "Ta", "Ta", "Ta", "Ta", "Ta", "Ta", "Ta", "Ta", "Ta", "Ta", "Ta", "Ta", "Ta", "Ta", "Ta", "Ta", "Ta", "Ta", "Ta", "Ta", "Ta", "Ta", "Ta", "Ta", "Ta", "Ta", "Ta", "Ta", "Ta", "Ta", "Ta", "Ta", "Ta"], "positions_angstrom": [[-9.376, 5.777, 14.266], [-10.409, 3.231, 14.066], [-3.537, 1.775, 13.899], [-3.243, 4.619, 14.142], [-5.535, 1.851, 13.684], [-5.359, 4.612, 13.648], [-7.555, 2.089, 13.701], [-7.366, 4.849, 13.61], [-2.077, 5.911, 13.4], [-2.31, 3.1, 13.407], [-15.038, 6.714, 13.6], [-15.278, 3.975, 13.411], [-17.029, 7.006, 12.972], [-17.228, 4.194, 13.01], [-1.416, 1.62, 12.67], [-1.201, 4.414, 12.679], [-14.317, 2.459, 12.825], [-14.121, 5.277, 12.727], [-9.097, 6.333, 12.484], [-9.364, 3.527, 12.418], [-11.07, 6.504, 12.298], [-11.33, 3.718, 11.974], [-13.022, 6.618, 12.016], [-13.275, 3.805, 11.94], [-8.34, 2.054, 11.851], [-8.127, 4.862, 11.813], [-2.973, 5.904, 11.591], [-3.194, 3.115, 11.581], [-4.945, 6.032, 11.296], [-5.168, 3.226, 11.295], [-6.938, 6.18, 11.124], [-7.162, 3.37, 11.12], [-2.238, 1.622, 10.939], [-2.017, 4.425, 10.938], [-15.131, 2.577, 10.869], [-14.908, 5.392, 10.85], [-17.071, 2.756, 10.541], [-16.855, 5.562, 10.544], [-0.85, 5.737, 10.272], [-1.07, 2.932, 10.271], [-13.734, 6.71, 10.179], [-13.975, 3.9, 10.164], [-9.045, 2.113, 10.062], [-8.828, 4.92, 10.048], [-11.038, 2.275, 9.75], [-10.818, 5.078, 9.75], [-13.007, 2.43, 9.48], [-12.787, 5.232, 9.48], [-7.674, 6.242, 9.348], [-7.894, 3.439, 9.348], [-3.0, 1.645, 9.217], [-2.78, 4.448, 9.217], [-4.97, 1.8, 8.974], [-4.75, 4.602, 8.974], [-6.936, 1.954, 8.698], [-6.716, 4.756, 8.698], [-1.615, 5.766, 8.533], [-1.835, 2.964, 8.533], [-14.471, 6.774, 8.41], [-14.691, 3.971, 8.41], [-16.448, 6.929, 8.209], [-16.667, 4.126, 8.209], [-0.876, 1.478, 7.899], [-0.656, 4.281, 7.899], [-13.736, 2.486, 7.626], [-13.516, 5.288, 7.626], [-8.399, 6.299, 7.599], [-8.619, 3.496, 7.599], [-10.42, 6.457, 7.448], [-10.639, 3.654, 7.448], [-12.31, 6.604, 7.067], [-12.529, 3.801, 7.067], [-7.585, 2.005, 6.96], [-7.365, 4.808, 6.96], [-2.328, 5.822, 6.787], [-2.547, 3.019, 6.787], [-4.332, 5.98, 6.63], [-4.552, 3.178, 6.63], [-6.264, 6.132, 6.308], [-6.484, 3.329, 6.308], [-1.513, 1.528, 6.148], [-1.293, 4.331, 6.148], [-14.582, 2.552, 6.06], [-14.363, 5.354, 6.06], [-16.44, 2.698, 5.924], [-16.221, 5.501, 5.924], [-0.187, 5.654, 5.5], [-0.406, 2.851, 5.5], [-13.956, 5.934, 15.314], [-16.603, 6.617, 15.483], [-19.296, 7.394, 15.628], [-21.996, 8.324, 15.82], [-24.787, 9.089, 15.302], [-27.53, 10.16, 15.847], [-30.12, 11.001, 15.328], [-15.026, 9.095, 15.353], [-17.776, 9.852, 15.503], [-20.431, 10.615, 15.8], [-23.478, 5.938, 15.96], [-26.0, 6.461, 15.074], [-29.014, 7.688, 15.549], [-13.388, 4.162, 17.749], [-16.029, 5.004, 17.792], [-18.69, 5.837, 17.884], [-21.441, 6.72, 17.992], [-24.216, 7.594, 17.921], [-26.884, 8.35, 17.809], [-29.602, 9.328, 17.814], [-14.477, 7.389, 17.759], [-17.137, 8.23, 17.815], [-19.824, 9.032, 17.944], [-22.582, 9.909, 18.04], [-25.328, 10.767, 17.808], [-28.059, 11.718, 17.979], [-13.929, 5.737, 20.228], [-16.628, 6.599, 20.228], [-19.327, 7.462, 20.228], [-22.026, 8.324, 20.228], [-24.726, 9.186, 20.228], [-27.425, 10.049, 20.228], [-30.124, 10.911, 20.228], [-15.059, 8.971, 20.228], [-17.758, 9.833, 20.228], [-20.457, 10.695, 20.228], [-23.596, 5.952, 20.228], [-26.295, 6.815, 20.228], [-28.994, 7.677, 20.228], [-13.364, 4.12, 22.558], [-16.063, 4.982, 22.558], [-18.762, 5.844, 22.558], [-21.462, 6.707, 22.558], [-24.161, 7.569, 22.558], [-26.86, 8.432, 22.558], [-29.559, 9.294, 22.558], [-14.494, 7.354, 22.558], [-17.193, 8.216, 22.558], [-19.892, 9.078, 22.558], [-22.592, 9.941, 22.558], [-25.291, 10.803, 22.558], [-27.99, 11.666, 22.558]]}, "structure_relaxed_by_DFT": {"cell_angstrom": [[0.439, 5.606, 0.0], [-17.765, 2.803, 0.0], [0.0, 0.0, 28.058]], "elements": ["Co", "Co", "O", "O", "Pt", "Pt", "O", "O", "Co", "Co", "O", "O", "Pt", "Pt", "O", "O", "Co", "Co", "O", "O", "Pt", "Pt", "O", "O", "Co", "Co", "O", "O", "Pt", "Pt", "O", "O", "Co", "Co", "O", "O", "Pt", "Pt", "O", "O", "Co", "Co", "O", "O", "Pt", "Pt", "O", "O", "Co", "Co", "O", "O", "Pt", "Pt", "O", "O", "Co", "Co", "O", "O", "Pt", "Pt", "O", "O", "Co", "Co", "O", "O", "Pt", "Pt", "O", "O", "Co", "Co", "O", "O", "Pt", "Pt", "O", "O", "Co", "Co", "O", "O", "Pt", "Pt", "O", "O", "Ta", "Ta", "Ta", "Ta", "Ta", "Ta", "Ta", "Ta", "Ta", "Ta", "Ta", "Ta", "Ta", "Ta", "Ta", "Ta", "Ta", "Ta", "Ta", "Ta", "Ta", "Ta", "Ta", "Ta", "Ta", "Ta", "Ta", "Ta", "Ta", "Ta", "Ta", "Ta", "Ta", "Ta", "Ta", "Ta", "Ta", "Ta", "Ta", "Ta", "Ta", "Ta", "Ta", "Ta", "Ta", "Ta", "Ta", "Ta", "Ta", "Ta", "Ta", "Ta"], "positions_angstrom": [[-9.36, 5.81, 14.287], [-10.374, 3.332, 14.07], [-3.547, 1.782, 13.887], [-3.237, 4.618, 14.115], [-5.543, 1.888, 13.641], [-5.332, 4.635, 13.606], [-7.565, 2.117, 13.667], [-7.33, 4.909, 13.587], [-2.074, 5.922, 13.397], [-2.308, 3.1, 13.389], [-15.057, 6.663, 13.567], [-15.294, 3.924, 13.366], [-17.045, 6.984, 12.984], [-17.236, 4.168, 12.962], [-1.428, 1.616, 12.642], [-1.216, 4.417, 12.662], [-14.323, 2.402, 12.826], [-14.107, 5.224, 12.726], [-9.099, 6.34, 12.48], [-9.364, 3.549, 12.416], [-11.066, 6.469, 12.204], [-11.337, 3.686, 11.976], [-13.028, 6.579, 11.985], [-13.286, 3.761, 11.925], [-8.35, 2.071, 11.85], [-8.13, 4.878, 11.81], [-2.977, 5.903, 11.582], [-3.194, 3.112, 11.576], [-4.948, 6.04, 11.293], [-5.168, 3.236, 11.295], [-6.948, 6.192, 11.126], [-7.17, 3.383, 11.124], [-2.239, 1.619, 10.933], [-2.02, 4.424, 10.933], [-15.132, 2.565, 10.855], [-14.91, 5.381, 10.855], [-17.071, 2.744, 10.537], [-16.855, 5.555, 10.554], [-0.85, 5.733, 10.269], [-1.07, 2.93, 10.271], [-13.739, 6.701, 10.177], [-13.977, 3.89, 10.167], [-9.059, 2.116, 10.06], [-8.841, 4.922, 10.045], [-11.038, 2.275, 9.75], [-10.818, 5.078, 9.75], [-13.007, 2.43, 9.48], [-12.787, 5.232, 9.48], [-7.674, 6.242, 9.348], [-7.894, 3.439, 9.348], [-3.0, 1.645, 9.217], [-2.78, 4.448, 9.217], [-4.97, 1.8, 8.974], [-4.75, 4.602, 8.974], [-6.936, 1.954, 8.698], [-6.716, 4.756, 8.698], [-1.615, 5.766, 8.533], [-1.835, 2.964, 8.533], [-14.471, 6.774, 8.41], [-14.691, 3.971, 8.41], [-16.448, 6.929, 8.209], [-16.667, 4.126, 8.209], [-0.876, 1.478, 7.899], [-0.656, 4.281, 7.899], [-13.736, 2.486, 7.626], [-13.516, 5.288, 7.626], [-8.399, 6.299, 7.599], [-8.619, 3.496, 7.599], [-10.42, 6.457, 7.448], [-10.639, 3.654, 7.448], [-12.31, 6.604, 7.067], [-12.529, 3.801, 7.067], [-7.585, 2.005, 6.96], [-7.365, 4.808, 6.96], [-2.328, 5.822, 6.787], [-2.547, 3.019, 6.787], [-4.332, 5.98, 6.63], [-4.552, 3.178, 6.63], [-6.264, 6.132, 6.308], [-6.484, 3.329, 6.308], [-1.513, 1.528, 6.148], [-1.293, 4.331, 6.148], [-14.582, 2.552, 6.06], [-14.363, 5.354, 6.06], [-16.44, 2.698, 5.924], [-16.221, 5.501, 5.924], [-0.187, 5.654, 5.5], [-0.406, 2.851, 5.5], [-13.916, 6.0, 15.297], [-16.536, 6.616, 15.498], [-19.218, 7.433, 15.578], [-21.964, 8.376, 15.768], [-24.766, 9.112, 15.275], [-27.504, 10.249, 15.808], [-30.146, 11.073, 15.323], [-15.004, 9.146, 15.322], [-17.734, 9.88, 15.479], [-20.341, 10.66, 15.765], [-23.435, 5.953, 15.922], [-25.939, 6.492, 15.075], [-29.011, 7.757, 15.568], [-13.358, 4.213, 17.72], [-15.991, 5.046, 17.798], [-18.634, 5.878, 17.835], [-21.403, 6.751, 17.943], [-24.194, 7.627, 17.867], [-26.857, 8.392, 17.717], [-29.574, 9.375, 17.78], [-14.427, 7.442, 17.724], [-17.088, 8.268, 17.774], [-19.775, 9.06, 17.904], [-22.547, 9.936, 17.983], [-25.295, 10.796, 17.767], [-28.027, 11.756, 17.938], [-13.9, 5.77, 20.139], [-16.6, 6.633, 20.139], [-19.299, 7.495, 20.139], [-21.998, 8.358, 20.139], [-24.697, 9.22, 20.139], [-27.396, 10.082, 20.139], [-30.096, 10.945, 20.139], [-15.03, 9.004, 20.139], [-17.729, 9.867, 20.139], [-20.429, 10.729, 20.139], [-23.567, 5.986, 20.139], [-26.266, 6.848, 20.139], [-28.966, 7.711, 20.139], [-13.335, 4.153, 22.469], [-16.035, 5.016, 22.469], [-18.734, 5.878, 22.469], [-21.433, 6.741, 22.469], [-24.132, 7.603, 22.469], [-26.832, 8.465, 22.469], [-29.531, 9.328, 22.469], [-14.465, 7.387, 22.469], [-17.164, 8.25, 22.469], [-19.864, 9.112, 22.469], [-22.563, 9.974, 22.469], [-25.262, 10.837, 22.469], [-27.961, 11.699, 22.469]]}, "notes_on_the_results": {"known_limit": "There is no Hubbard U, and no spin unless the metal is a magnet, so the oxide's metal ions at the cut face may be poorly described. ", "warnings": ["The ceramic's top, from which the height is taken, is at its highest Co, and 0.20 Å above the bare face's. Of the atoms in its outer 1 Å, 1 of 4 Co has risen by 0.20 Å, 3 of 6 O have risen by 0.10 to 0.35 Å, 1 of 6 O has sunk by 0.15 Å and 1 of 2 Pt has sunk by 0.12 Å. The rest have kept their heights within 0.1 Å.", "By PET-MAD's energies of known phases, these two would react, by 1.00 eV an atom. This is their contact before any new phase has grown."]}, "run_times": ["search of a film's placings with PET-MAD (140 atoms): 178 s on 16 vCPUs (AMD EPYC).", "r²SCAN+rVV10 relaxation of a slab, 6 runs (52 to 140 atoms): 103 to 3,435 s each on 16 vCPUs (AMD EPYC, Intel Xeon)."]}